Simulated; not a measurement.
{"molecule": "TeOBr2", "what": "The cross section and rate for the ionisation of dibromooxotellurium by electrons, with its polarisability, in the gas", "formula": "Br2OTe", "about": "Each species is calculated as one molecule in vacuum, in its lowest form found. Molecules are chosen to fill series, and some have never been made.", "series": ["The ions of MOBr2, in the gas", "The ions of Te(O)X2, in the gas", "The ions of TeOₙBr2, in the gas", "The ions of TeOBrₙ, in the gas"], "method": {"structure": "The lowest form found of the neutral, a singlet, from starts that the learned potential OrbMol-v2 proposed. It was relaxed in ωB97X-D3(BJ), in PySCF.", "cross_section": "The binary-encounter-Bethe (BEB) model of Kim and Rudd (Phys. Rev. A 50, 3954), a formula with no fitted constant, on the binding and kinetic energies of Hartree–Fock orbitals from PySCF 2.15.1. Those are in def2-TZVP. The level with the largest share (67%) of the orbital that ωB97X-D3(BJ)'s ion lacks is moved to ωB97M-V's vertical ionisation energy, as is any that lies above that, and the others keep Hartree–Fock's energies, which are often too deep. The rates depend strongly on those levels, so they're rougher than the peak. It's the total over all the ions that a collision gives, but leaves out excitation followed by autoionisation. Orbitals of like energies are listed together. Atoms beyond Ne have that basis uncontracted, and SBKJC core potentials, after Huo and Kim (Chem. Phys. Lett. 319, 576). Ionisation from those cores is left out.", "on_G₀W₀'s_levels": "The same sum, on ωB97X-D3(BJ)'s orbitals in that basis, with their binding energies from PySCF's G₀W₀ (density-fitted, by analytic continuation), and with no level moved. Each estimates a band of the photoelectron spectrum, without spin–orbit coupling, though beyond about 20 eV a real band often breaks up into satellites. Levels that DFT puts deeper than 40 eV only keep DFT's energies, and are marked so. A level's make-up is Löwdin's, in the free atoms' orbitals.", "dipole_and_polarisability": "ωB97M-V without its VV10 term, in PySCF, with all electrons in x2c-TZVPPall and diffuse functions. The polarisability is the electronic part alone, from the dipole in small static fields."}, "checks_against_measurements": ["On 13 measured peak cross sections of main-group molecules (etchants, CO2 and halides of Si, Ga, Ge and Sn), BEB on Hartree–Fock's levels is off by a mean of 1.54 Å² (20.6%), and it misses the limits that were set beforehand (20% in values, 50% in their differences, and 85% of those with the right sign). Its mean signed error is -9.8%, and its largest is 3.71 Å². Its differences between related molecules are 38% off, and 10 of the 11 that are clearly not zero have the right sign. On those 13, BEB on G₀W₀'s levels is off by 22.7%, and misses the limits too. On 7 more (alcohols, oxides of nitrogen and C2H2), which are too few to judge, the two are off by 12.5% and 20.6%, or 16.1% and 19.5% with a rough value for SiMe4.", "The rates, and the cross sections away from the peak, aren't checked.", "On 240 measured photoelectron bands up to 20 eV, of 50 small closed-shell molecules with no metal (matched in order), G₀W₀ is off by a mean of 0.24 eV (1.6%) and at most 1.0 eV, which passes the limit of 3% that was set beforehand. On 58 measured first bands of closed shells, many with heavy atoms, G₀W₀ is off by a mean of 0.15 eV (1.3%) and at most 0.5 eV, which passes the limit of 3% that was set beforehand. Radicals' aren't checked.", "On 16 measured polarisabilities (of hydrides, halides, three metallocenes and OsO4), ωB97M-V is off by a mean of 0.31 Å³ (3.6%), which passes the limit of 6% that was set beforehand, as do its trends. It had no case like this one, so this counts as unchecked."], "vertical_ionisation_energy_eV": {"ωB97M-V": 10.18, "PBE0-D3(BJ)": 10.1, "r²SCAN-D4": 10.1, "B2GP-PLYP-D3(BJ)": 10.43, "CCSD(T)": 10.32}, "Hartree–Fock_orbitals_[binding_eV,kinetic_eV,electrons]": [[11.0, 29.3, 2, "moved to the ionisation energy"], [11.7, 19.7, 2], [12.0, 29.5, 4], [12.6, 34.1, 2], [12.8, 23.9, 2], [14.5, 35.6, 2], [15.1, 33.1, 2], [15.3, 24.1, 2], [22.1, 22.8, 2], [28.6, 13.3, 2], [29.4, 14.7, 2], [34.9, 65.8, 2], [559.1, 794.7, 2]], "BEB_cross_section_Å²": {"12 eV": 0.282, "15 eV": 1.94, "20 eV": 5.1, "30 eV": 9.08, "50 eV": 12.2, "70 eV": 12.7, "100 eV": 12.1, "200 eV": 9.4, "500 eV": 5.39, "1000 eV": 3.24}, "its_peak": {"eV": 69, "Å²": 12.7}, "BEB_rate_coefficient_for_Maxwellian_electrons_m³_per_s": {"kT = 2 eV": {"value": 2.8e-16, "with_the_methods'_highest_and_lowest_ionisation_energies": [2.6e-16, 2.8e-16]}, "kT = 3 eV": {"value": 2.5e-15, "with_the_methods'_highest_and_lowest_ionisation_energies": [2.4e-15, 2.6e-15]}, "kT = 5 eV": {"value": 1.7e-14, "with_the_methods'_highest_and_lowest_ionisation_energies": [1.7e-14, 1.8e-14]}, "kT = 10 eV": {"value": 9.1e-14, "with_the_methods'_highest_and_lowest_ionisation_energies": [9e-14, 9.2e-14]}}, "on_G₀W₀'s_levels": {"G₀W₀_levels_[binding_eV,kinetic_eV,electrons,make-up]": [[10.3, 38.2, 2, "43% O 2p, 37% Br 4p"], [10.8, 35.9, 2, "61% Br 4p, 38% O 2p"], [11.0, 24.1, 2, "88% Br 4p"], [11.2, 31.3, 2, "69% Br 4p, 28% O 2p"], [11.5, 27.1, 2, "75% Br 4p, 24% O 2p"], [11.8, 21.9, 2, "87% Br 4p"], [13.3, 36.0, 2, "43% O 2p, 28% Te 5p"], [13.9, 28.5, 2, "32% Br 4p, 31% Te 5p"], [14.2, 20.8, 2, "48% Br 4p, 32% Te 5p"], [19.8, 24.9, 2, "48% Te 5s"], [24.5, 13.6, 2, "92% Br 4s"], [25.2, 18.0, 2, "75% Br 4s"], [29.2, 60.7, 2, "66% O 2s"], [522.8, 793.9, 2, "100% O 1s", "DFT's"]], "BEB_cross_section_Å²": {"12 eV": 0.573, "15 eV": 2.75, "20 eV": 6.26, "30 eV": 10.7, "50 eV": 13.9, "70 eV": 14.3, "100 eV": 13.6, "200 eV": 10.4, "500 eV": 5.95, "1000 eV": 3.56}, "its_peak": {"eV": 66, "Å²": 14.4}, "BEB_rate_coefficient_for_Maxwellian_electrons_m³_per_s": {"kT = 2 eV": 3.9e-16, "kT = 3 eV": 3.4e-15, "kT = 5 eV": 2.2e-14, "kT = 10 eV": 1.1e-13}, "agreement": "Its first level, at 10.35 eV, is 1% above ωB97M-V's vertical ionisation energy without its spin–orbit shift. Its peak is 13% above that on Hartree–Fock's levels, and its rate at kT = 3 eV is 33% above theirs."}, "in_ωB97M-V": {"dipole_moment_D": 3.21, "mean_polarisability_Å³": 13.1}, "atoms_in_ωB97X-D3(BJ)_Å": "Te 0.000 0.000 0.000; O 1.436 -0.871 -0.544; Br 0.840 2.277 0.490; Br -0.236 -0.691 2.366", "run_times": ["ωB97X-D3(BJ) relaxations of a neutral species, with its vibrations, and its single points in four functionals and with spin–orbit coupling, and its ions at that structure, its Hartree–Fock orbitals and its dipole in small fields, in PySCF (4 atoms): 840 s on 4 vCPUs (AMD EPYC).", "ωB97X-D3(BJ) single points of a neutral and its cation, with the neutral's Hartree–Fock orbitals and G0W0 levels, in PySCF (4 atoms): 74 s on 4 vCPUs (AMD EPYC)."]}